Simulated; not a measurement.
{"formula": "MgCd4O5", "space_group": "I-4", "property": "Seebeck coefficient against doping and temperature", "of": {"carriers": "holes"}, "method": {"name": "Boltzmann equation at a constant relaxation time, on HSE06's bands with spin–orbit coupling, as our own script fitted them to its levels and r²SCAN's", "program": "The DFT code and BoltzTraP2 26.3.1", "known_error": "In our tests on 16 doped crystals with gaps under 1 eV in r²SCAN, it missed 66 measured coefficients by 20 μV/K in the median, and nine in ten by under 70."}, "notes": ["BoltzTraP2 interpolated the bands from 143 k-points that symmetry leaves distinct, and misses further points near the edges by about 1 meV.", "Each mass is that of one parabolic band with as many holes and the same conductivity or Seebeck coefficient.", "The values without an axis are for grains of all orientations side by side.", "While one sign of carrier conducts, the coefficient depends on how the relaxation time changes with energy, and not on its length. The second set of values has scattering in proportion to the density of states, which in doped crystals missed measurements by more, nearly always falling short, and sometimes had the wrong sign.", "Doping only moves the Fermi level in the static crystal's bands, which is crude at 10²¹ per cm³. Phonon drag and polarons are left out, and whether the crystal can be so doped or so heated isn't calculated.", "The remaining notes are on the crystal's structure and ground state.", "Another structure of this formula, one from Alexandria in space group I4/m, lies 56 meV per atom below the crystal.", "The gap of an oxide of Zn, Cd, In or tetravalent Sn in r²SCAN is often half the real one."], "caution": "Some of these results are doubtful; see the notes after them.", "structure": {"cell": {"a": 7.83, "c": 4.981}, "sites": [["Mg", "2a", 0, 0, 0], ["Cd", "8g", 0.1029, 0.2948, 0.5019], ["O", "2c", 0, 0.5, 0.25], ["O", "8g", 0.0898, 0.8146, 0.7725]], "relaxed_in": "r²SCAN", "starting_structure": "a calculated one, made by putting other elements into a structure from the Materials Project or the Crystallography Open Database and relaxing it with the learned potential PET-OMat"}, "values": {"net_doping_per_cm3": [1e+18, 1e+19, 1e+20, 1e+21], "seebeck_coefficient_microvolt_per_K": {"300 K": [694, 496, 302, 132], "600 K": [788, 590, 392, 202], "900 K": [831, 633, 435, 240]}, "seebeck_coefficient_with_scattering_by_density_of_states_microvolt_per_K": {"300 K": [611, 414, 228, 86], "600 K": [724, 525, 330, 150], "900 K": [742, 582, 385, 195]}, "seebeck_coefficient_by_axis_microvolt_per_K": {"a": {"300 K": [692, 494, 301, 131], "600 K": [785, 587, 389, 199], "900 K": [830, 632, 434, 239]}, "c": {"300 K": [698, 501, 306, 135], "600 K": [793, 595, 397, 206], "900 K": [833, 635, 437, 241]}}, "conductivity_over_relaxation_time_1e18_per_ohm_m_s": {"300 K": [0.012, 0.12, 1.2, 12], "600 K": [0.011, 0.11, 1.1, 11], "900 K": [0.0098, 0.098, 0.97, 9.4]}, "conductivity_over_relaxation_time_by_axis_1e18_per_ohm_m_s": {"a": {"300 K": [0.012, 0.12, 1.2, 12], "600 K": [0.011, 0.11, 1.1, 10], "900 K": [0.0095, 0.094, 0.94, 9.1]}, "c": {"300 K": [0.012, 0.12, 1.2, 12], "600 K": [0.012, 0.12, 1.2, 11], "900 K": [0.01, 0.1, 1.0, 10]}}, "undoped_seebeck_coefficient_microvolt_per_K": {"900 K": -735}, "undoped_seebeck_coefficient_with_scattering_by_density_of_states_microvolt_per_K": {"900 K": -863}, "undoped_seebeck_coefficient_by_axis_microvolt_per_K": {"a": {"900 K": -742}, "c": {"900 K": -721}}, "undoped_conductivity_over_relaxation_time_1e18_per_ohm_m_s": {"900 K": 0.00049}, "undoped_conductivity_over_relaxation_time_by_axis_1e18_per_ohm_m_s": {"a": {"900 K": 0.00049}, "c": {"900 K": 0.00049}}, "undoped_carriers_of_each_sign_per_cm3": {"900 K": 4200000000000000.0}, "fermi_level_below_the_valence_band_top_eV": {"300 K": [-0.13, -0.07, -0.01, 0.08], "600 K": [-0.34, -0.22, -0.1, 0.04], "900 K": [-0.56, -0.38, -0.2, -0.01]}, "conductivity_mass_in_electron_masses": {"300 K": [2.3, 2.3, 2.3, 2.4], "600 K": [2.5, 2.5, 2.6, 2.6], "900 K": [2.9, 2.9, 2.9, 3.0]}, "seebeck_mass_in_electron_masses": {"300 K": [4.7, 4.8, 4.8, 5.1], "600 K": [4.9, 4.9, 4.9, 4.9], "900 K": [4.6, 4.6, 4.6, 4.5]}, "highest_power_factor_over_relaxation_time_1e10_W_per_m_K2_s": {"300 K": 20, "600 K": 43, "900 K": 54}, "doping_at_that_power_factor_per_cm3": {"300 K": 1e+21, "600 K": 1e+21, "900 K": 1e+21}, "seebeck_coefficient_at_that_power_factor_microvolt_per_K": {"300 K": 132, "600 K": 202, "900 K": 240}, "gap_of_these_bands_eV": 1.62}, "ground_state": {"method": "r²SCAN", "program": "dft", "energy_above_hull_meV_per_atom": 102, "magnetic_order": "none"}, "notes_on_the_results": {"notes": ["The bands are r²SCAN's, corrected by a fit to HSE06's own levels at 39 k-points. Near the edges the fit misses a point that is left out of it by about 3 meV, on average.", "The bands have a gap of 1.62 eV, against a gap of 0.66 eV in r²SCAN with spin–orbit coupling.", "Within 0.3 eV of their top, the valence bands have maxima at Γ (one valley, shared by 2 bands) and at Γ (one valley, 0.05 eV lower).", "At 900 K and light doping, the undoped crystal's own electrons and holes shrink the second set's values, which then hang on the gap.", "The undoped values hang on the gap, and the coefficient above all on the assumption that electrons and holes have the same relaxation time. At 900 K they hold only for a perfect crystal, since a real one's defects can outnumber so few carriers. At 900 K the coefficient can be tens of μV/K off, since the sums count no state over 18 kT from the Fermi level. At 300 and 600 K the gap is too wide for the sums to give them.", "The highest power factor is sought among the dopings of 10¹⁷ to 10²¹ per cm³ that give the coefficient the carriers' own sign, and leave the Fermi level within 0.5 eV of the gap. At 300, 600 and 900 K it is still rising at one of those limits."]}, "run_times": {"this_property": ["r²SCAN+SOC single point with band energies, 6 runs (10 atoms, 160 k-points): from 14 s (bands at 5 k-points) to 41 s (bands at 97 k-points) on 16 vCPUs (Intel Xeon), summing to 2.3 min.", "Gaussian-process model of a hybrid's correction to the bands, 3 runs: 1 s each on 4 vCPUs (AMD EPYC), summing to 3 s.", "HSE06+SOC single point with band energies, 3 runs (10 atoms, 45 k-points, light settings): from 1.8 min (bands at 9 k-points) to 4.4 min (bands at 12 k-points) on 16 vCPUs (Intel Xeon), summing to 8.5 min.", "BoltzTraP2, band interpolation and Boltzmann transport (10 atoms, 18 bands, 143 irreducible k-points): 6 s on 4 vCPUs (AMD EPYC).", "BoltzTraP2, band interpolation and search for valleys (10 atoms, 18 bands, 143 irreducible k-points): 2 s on 4 vCPUs (AMD EPYC).", "Together these used 2.9 vCPU-hours."]}}